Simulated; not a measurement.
{"formula": "WMoTe2Se2", "space_group": "P-6m2", "property": "piezoelectric response", "method": {"name": "r²SCAN+rVV10, from the Berry phases and stresses of strained cells, the Born charges and the vibrations at Γ, at 0 K, with the response to a field in r²SCAN", "program": "dft", "known_error": "In our tests of r²SCAN on three crystals like wurtzite, d₃₃ was 2 to 20% from the measured one, and a soft crystal's coefficients, or those whose electrons' and atoms' parts largely cancel, can be much further off."}, "notes": ["The coefficients are the independent ones of one domain, in Voigt's notation, with x along a and y in the plane of a and b. e is for a held strain, and d for a free crystal. Both change sign in the inverted crystal.", "The values leave out spin–orbit coupling.", "The remaining notes are on the crystal's structure and ground state.", "Without spin–orbit coupling, a narrow gap in r²SCAN+rVV10 of a compound of Sb, Te, Hg or Tl can be too wide as well as too narrow.", "With spin–orbit coupling a gap in r²SCAN+rVV10 is usually too narrow, so it needn't be nearer the real one than the gap without."], "values": {"largest_longitudinal_e_C_per_m2": 0.15, "largest_longitudinal_d_pC_per_N": 1.2, "largest_shear_d_pC_per_N": 2.4, "size_of_hydrostatic_d_pC_per_N": 0.0, "largest_longitudinal_g_mV_m_per_N": 7.3, "largest_thickness_coupling_k2_percent": 0.1, "largest_shear_thickness_coupling_k2_percent": 0.2, "largest_clamped_film_e31f_C_per_m2": 0.19, "largest_harvesting_figure_GPa": 0.21, "e_C_per_m2": {"e22": 0.15}, "d_pC_per_N": {"d22": 1.2}, "elastic_constants_GPa": {"C11": 165, "C12": 36.5, "C13": 11.2, "C33": 46.4, "C44": 16.9}}, "structure": {"cell": {"a": 3.412, "c": 13.708}, "sites": [["W", "1a", 0, 0, 0], ["Mo", "1d", "1/3", "2/3", 0.5], ["Te", "2g", 0, 0, 0.3655], ["Se", "2h", "1/3", "2/3", 0.1187]], "relaxed_in": "r²SCAN+rVV10", "starting_structure": "a calculated one from the Alexandria database"}, "ground_state": {"method": "r²SCAN+rVV10", "program": "dft", "energy_above_hull_meV_per_atom": 35, "magnetic_order": "none"}, "notes_on_the_results": {"notes": ["The longitudinal e is largest in size along the lattice's [1 −1 0], at +0.15 C/m². Of that, +0.02 comes from the electrons with the atoms held, and +0.13 from the atoms' shifts, to which the vibration at 242 cm⁻¹ (73% Mo and 27% Te, by kinetic energy) gives +0.17.", "A plate's most nearly longitudinal thickness vibration has a coupling k² of up to 0.1%, with the plate's normal along the lattice's [1 −1 0]. Along it, the static permittivity with the cell held is 18.2, and the stiffness against stretching is 165 GPa. A shear thickness vibration's k² is up to 0.2%, with the normal along a. Its motion is along (x, y, z) = (0.00, 1.00, 0.00), with an e of 0.15 C/m² in size and a stiffness at zero field of 64.1 GPa. The static permittivity along that normal is 18.2.", "In a film that its substrate holds in the plane, the transverse coefficient e₃₁,f, which is the charge on its faces for a stretch in the plane, is up to 0.19 C/m² in size, with the film's normal along the lattice's [1 −1 0]. With that normal, e₃₁,f is −0.19 C/m² for a stretch along (x, y, z) = (0.50, 0.87, 0.00), against −0.01 for one across that. Of the −0.19, −0.02 comes from the electrons with the atoms held, and −0.17 from the atoms' shifts, to which the vibration at 242 cm⁻¹ (73% Mo and 27% Te, by kinetic energy) gives −0.21. The harvesting figure e₃₁,f²/ε is up to 0.21 GPa, with the normal along the lattice's [1 −1 0], where the film's relative permittivity is 18.3.", "In size, the largest longitudinal d is 1.2 pC/N, along the lattice's [1 −1 0]. The largest voltage coefficient g of a plate with electrodes on its faces, which is d over the free crystal's permittivity, both along its normal, is 7.3 mV m/N, along the lattice's [1 −1 0]. The largest shear coefficient of any cut is 2.4 pC/N in size, with the field along a, and the shear in a plane that contains the field. The crystal isn't polar, so an equal pressure on all sides gives no polarisation."]}, "run_times": {"this_property": ["r²SCAN+rVV10 finite-difference Γ-point phonons with their ground state (6 atoms, 363 k-points): 56 s on 16 vCPUs (Intel Xeon).", "r²SCAN DFPT permittivity and Born charges with their ground state (6 atoms, 363 k-points, further k-points of its own for the field's response): 20 s on 16 vCPUs (AMD EPYC).", "r²SCAN+rVV10 single point with Berry-phase polarisation, 3 runs (6 atoms, 676 k-points): 25 to 53 s each on 4 vCPUs (Intel Xeon), summing to 2.2 min.", "r²SCAN+rVV10 single point with Berry-phase polarisation, 2 runs (6 atoms, 676 k-points): 22 to 28 s each on 16 vCPUs (Intel Xeon).", "Together these used 42 vCPU-minutes."]}}